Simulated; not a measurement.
{"formula": "V2RhPtH", "space_group": "P4/mmm", "property": "plasma frequency and Fermi velocity", "method": {"name": "r²SCAN", "program": "The DFT code and BoltzTraP2 26.3.1", "known_error": "In our tests on 28 metals, its plasma frequencies missed the measured ones by 13% in the median and were mostly too high, most of all in the magnets Fe and FeSn, at 1.7 and 2.6 times the measured."}, "notes": ["BoltzTraP2 interpolated the bands from 565 irreducible k-points. The sums over the Fermi surface are at 300 K, without spin–orbit coupling. The plasma frequency is Drude's, unscreened. All electrons are taken to have one mean free path λ, which isn't calculated. Correlations that make electrons heavier are left out.", "These are the figures of the magnetic order that is given, and can change much with that order."], "caution": "The crystal's structure or ground state is in some doubt; see the notes after the results.", "values": {"plasma_frequency_eV": 5.09, "rms_fermi_velocity_1e5_m_per_s": 4.78, "resistivity_times_mean_free_path_1e-16_ohm_m2": 9.74, "lowest_plasma_frequency_eV": 4.74, "highest_plasma_frequency_eV": 5.72, "resistivity_times_mean_free_path_along_best_axis_1e-16_ohm_m2": 8.89, "resistivity_times_mean_free_path_along_worst_axis_1e-16_ohm_m2": 10.2}, "structure": {"cell": {"a": 3.869, "c": 3.821}, "sites": [["V", "2e", 0, 0.5, 0.5], ["Rh", "1a", 0, 0, 0], ["Pt", "1c", 0.5, 0.5, 0], ["H", "1b", 0, 0, 0.5]], "relaxed_in": "r²SCAN", "starting_structure": "a calculated one from the Open Quantum Materials Database"}, "ground_state": {"method": "r²SCAN", "program": "dft", "energy_above_hull_meV_per_atom": 12, "magnetic_order": "antiferromagnetic"}, "notes_on_the_results": {"notes": ["The plasma frequency is 4.74 eV in the ab plane and 5.72 along c, with a root mean square of 5.09. On their own k-mesh, these sums have 0.50 states per eV and atom at the Fermi level.", "The resistivity times λ is 10.2 × 10⁻¹⁶ Ω m² in the ab plane and 8.89 along c, with a harmonic mean of 9.74.", "The remaining notes are on the crystal's structure and ground state.", "Only some starts reach its moments, and DFT often gives such a metal moments that the real one lacks, so this one's may not be real."]}, "run_times": {"this_property": ["r²SCAN single point with band energies, 3 runs (5 atoms, 1,458 k-points, spin-polarised): from 12 s (bands at 225 k-points) to 17 s (bands at 320 k-points) on 16 vCPUs (Intel Xeon), summing to 41 s.", "BoltzTraP2, band interpolation and Boltzmann transport, 2 runs (5 atoms, 12 bands): 10 s (225 irreducible k-points) and 10 s (565 irreducible k-points) on 4 vCPUs (AMD EPYC).", "Together these used 12 vCPU-minutes."]}}